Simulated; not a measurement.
{"material": "amorphous Fe₇₅Ta₁₆W₉", "nominal_atomic_percent": {"Fe": 75.0, "Ta": 16.0, "W": 9.0}, "how_its_cells_were_made": "The learned potential PET-OMat-S 1.0 cooled 4 melts of about 100 atoms (starting temperature 1800 to 2000 K) at 14 to 43 K/ps, with its pressure corrected to DFT's, to 45% of their starting temperature, and then to 300 K in a few ps. VASP, in r²SCAN at one k-point, with collinear spin from a ferromagnetic start, then relaxed each glass's atoms and volume at 0 K. So fast a quench leaves more disorder than a real glass has, and the composition may really crystallise or unmix.", "cell": "Number 1 of 4. One cell's values scatter about the glass's.", "atoms_in_the_cell": {"Fe": 75, "Ta": 16, "W": 9}, "structure": {"method": "A learned potential's quench, relaxed in r²SCAN by VASP.", "cubic_cell_side_angstrom": 10.955, "positions_angstrom": {"Fe": [[1.41, 0.41, 3.39], [6.85, 5.81, 0.98], [8.42, 2.24, 8.64], [1.7, 4.17, 6.67], [7.48, 3.42, 1.38], [9.03, 5.28, 0.46], [7.14, 1.7, 10.71], [0.1, 6.33, 9.48], [0.71, 7.65, 3.11], [0.88, 8.51, 5.95], [5.4, 2.17, 8.95], [2.81, 4.03, 0.38], [10.36, 7.87, 7.81], [2.58, 6.39, 9.88], [10.06, 7.04, 4.76], [5.81, 3.59, 7.18], [10.26, 1.76, 3.91], [6.35, 5.88, 7.74], [3.03, 1.55, 1.19], [0.86, 2.34, 10.69], [9.2, 8.94, 9.59], [8.28, 6.62, 6.31], [7.68, 2.77, 3.75], [4.43, 7.3, 8.13], [5.4, 9.03, 1.36], [2.19, 5.37, 2.63], [3.49, 10.31, 1.99], [5.94, 4.41, 2.75], [0.72, 8.56, 10.0], [5.51, 9.14, 9.67], [8.23, 4.39, 7.35], [6.38, 0.73, 4.27], [7.6, 8.0, 0.45], [9.51, 9.69, 1.01], [3.84, 0.15, 8.53], [1.66, 6.95, 1.0], [7.81, 8.33, 4.68], [6.95, 10.17, 6.04], [3.38, 7.83, 2.69], [5.79, 6.76, 10.02], [7.22, 10.38, 0.23], [9.4, 2.77, 0.07], [8.64, 6.37, 9.14], [4.78, 0.37, 10.75], [10.19, 7.38, 0.64], [5.21, 3.07, 4.73], [10.66, 5.62, 2.72], [9.73, 3.45, 2.33], [9.13, 0.16, 7.45], [8.56, 1.05, 1.95], [2.88, 3.82, 4.62], [5.73, 7.42, 5.85], [5.2, 0.89, 6.42], [8.69, 0.35, 4.9], [2.56, 8.86, 8.24], [1.43, 2.03, 5.3], [8.18, 5.35, 2.99], [9.46, 9.18, 6.16], [8.92, 7.61, 2.62], [2.18, 9.3, 4.1], [3.38, 7.96, 5.87], [3.16, 2.24, 9.73], [9.08, 4.42, 4.93], [4.08, 5.33, 6.37], [5.09, 3.24, 0.29], [0.4, 4.2, 4.54], [0.41, 10.08, 8.04], [2.03, 6.5, 7.58], [10.07, 3.98, 9.05], [1.58, 4.16, 8.99], [3.91, 3.46, 2.51], [4.91, 9.46, 7.15], [4.27, 5.73, 4.0], [0.1, 0.1, 5.76], [10.95, 0.81, 1.46]], "Ta": [[4.3, 5.98, 1.13], [9.74, 0.46, 10.03], [4.17, 4.66, 8.96], [2.67, 10.72, 6.21], [10.57, 5.52, 6.96], [0.47, 4.73, 0.42], [10.13, 2.62, 6.5], [4.89, 9.64, 4.27], [7.15, 4.21, 9.73], [10.21, 9.8, 3.6], [7.28, 8.31, 7.93], [1.37, 2.86, 2.56], [1.9, 10.93, 10.33], [6.79, 0.15, 8.6], [5.71, 1.33, 2.05], [6.21, 7.2, 3.11]], "W": [[1.01, 1.61, 8.16], [7.4, 9.83, 2.74], [1.82, 6.28, 4.92], [6.63, 5.0, 5.22], [7.45, 2.06, 6.25], [3.43, 2.5, 6.97], [3.39, 8.59, 10.84], [1.19, 9.43, 1.5], [3.66, 1.21, 4.05]]}}, "density": {"method": "The volume that VASP's r²SCAN gave after the learned potential's quench.", "known_error": "Against 31 measured amorphous metals it was 3% high on average, and its root-mean-square error in a change was 9%.", "g_per_cm3": 11.0}}